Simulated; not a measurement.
{"formula": "TiCuAl", "space_group": "Cmcm", "property": "magnetic moments under pressure", "method": {"name": "r²SCAN, from cells of slightly less and more volume with the shape and atoms relaxed, at 0 K", "program": "dft", "known_error": "In our tests of r²SCAN on three strongly magnetic metals, the net moment's fall with pressure was within 12% of the measured one in two of them, but three times too small in YFe₂, and in 29 crystals whose d ln m/d ln V was 1 or more, another meta-GGA found no magnetic order in half, and typically differed by a factor of two in the rest."}, "caution": "The crystal's structure or ground state is in some doubt; see the notes after the results.", "values": {"log_moment_slope_with_log_volume": 4.42, "hydrostatic_bulk_modulus_GPa": 135}, "structure": {"cell": {"a": 4.073, "b": 10.362, "c": 4.071}, "sites": [["Ti", "4c", 0, 0.0944, 0.25], ["Cu", "4c", 0, 0.7542, 0.25], ["Al", "4c", 0, 0.404, 0.25]], "relaxed_in": "r²SCAN", "starting_structure": "a calculated one from the Alexandria database"}, "ground_state": {"method": "r²SCAN", "program": "dft", "energy_above_hull_meV_per_atom": 48, "magnetic_order": "ferromagnetic", "kind_of_order_is_decided_in_this_method": false}, "notes_on_the_results": {"notes": ["With 2% less and more volume (steps of 0.02 in ln V), and the shape and atoms relaxed, in the same magnetic order, the pressure changes by +2.81 and −2.58 GPa, which is a bulk modulus of 135 GPa. Each 1% of volume changes a by 0.34%, b by 0.30% and c by 0.36%.", "The integral of the spin density's size, which is 0.11 μB per atom, changes by −8.94% when squeezed and by +8.74% when stretched, so d ln m/d ln V is 4.42. The net moment changes by −0.025 and +0.024 μB per formula unit.", "The remaining notes are on the crystal's structure and ground state.", "The crystal lies 48 meV per atom above another structure of this formula, one from our own calculations in space group Cmcm too but with its atoms arranged differently.", "The magnetic order is undecided, since the lowest states are too close to rank with confidence. DFT often gives a metal weak moments that the real one lacks, so this one's may not be real."]}, "run_times": {"this_property": ["r²SCAN relaxation in a fixed cell, 8 runs (6 atoms, 972 k-points, spin-polarised): from 14 s (2 steps) to 44 s (4 steps) on 16 vCPUs, summing to 3.6 min."]}}